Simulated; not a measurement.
{"material": "amorphous Al₀.₅Pr₀.₅O₁.₂₉N₀.₁₄ on 4H-SiC", "family": "amorphous insulators on GaN and silicon carbide", "design": {"channel": "4H-SiC", "host": "Al", "guest": "Pr", "share": 0.5, "nitrogen": 0.1}, "what": "one periodic stack of amorphous Al₀.₅Pr₀.₅O₁.₂₉N₀.₁₄ and 4H-SiC(0001), with two interfaces", "formula": "Al21Pr21C120H24N8O63Si120", "method": "Quenched from the melt with the learned potential PET-MAD, and partly relaxed in r²SCAN (our DFT code) with the channel's inner planes held. The barriers use this stack's line-up, HSE06 edges for the channel, and dielectric-dependent PBE0 edges for the vibrating glass. The channel is two mirrored halves, whose backs are capped with hydrogen and face each other across a gap.", "check_against_measurements": {"summary": "Barriers for holes were compared with 18 photoemission values from three groups, mostly of simple oxides on GaN. A change of insulator within one group's values was 0.63 eV off, against 1.03 eV for predicting no change, but among the metal oxides alone it was hardly better than predicting no change. Barriers for electrons failed the same check (1.6 eV off, no better than no change), and oxynitrides, the interface's own dipole and the other properties are unchecked.", "properties": {"barrier for holes": {"bar": "missed, with an error in a change of 0.63 eV, where 0.5 was allowed and predicting no change gives 1.03", "least_change_taken_as_resolved": "0.65 eV"}}, "failed": {"barrier for electrons": "an error in a change of 1.63 eV, against a bar of 0.50 and 1.60 for predicting no change"}}, "known_limit": "Against 12 measured cases on GaN and SiC, ten of this method's conduction edges were within about 0.8 eV, as often high as low. MgO's was about 3 eV too low, and that of an oxide of Al and Ti 1.5 eV too high. So a change in the barrier for electrons between insulators was no better than predicting none. Where our DFT code holds a lanthanide's 4f shell in the core, it uses pslibrary's PAW files with an added f projector. That projector was set by agreement with VASP, so a repeat in VASP isn't wholly independent.", "caveats": ["The learned potential treated Pr as La. DFT has Pr with its 4f shell in the core, so the edges leave out any 4f levels.", "By our own rule, a cell is partly crystallised if its cations' strongest Bragg peak is over half a perfect crystal's. Glassy ones have 0.15 to 0.4 of it, and some lie between.", "The hybrid's gaps of these glasses can miss those of real films by about 2 eV either way. Silica's is 9.9 eV against a measured 8.9 (Afanas'ev and Stesmans, 2000), and MgO's barriers on GaN are 2.3 eV for holes and 0.1 for electrons, against a measured 1.2 and 2.8 (Supardan and colleagues, 2019)."], "against_photoemission": "This very pair wasn't compared. In the check's Al₂O₃ on 4H-SiC, the insulator's conduction edge over the channel's valence edge is 0.82 eV below one group's measured value, and the barrier for holes is 0.71 eV above one group's measured value. In the check's Al₂Hf₂O₇ on 4H-SiC, the insulator's conduction edge over the channel's valence edge is 0.24 eV below one group's measured value, and the barrier for holes is 1.01 eV above one group's measured value. Nitrogen moves the valence edge, and this design may miss by another amount.", "quench_ps": 13.8, "partly_crystallised": false, "strongest_bragg_peak_of_the_cations": 0.236, "barriers_ev": {"electrons": 0.507, "holes": 1.482}, "r2scan_gap_at_one_k_point_ev": 2.326, "largest_force_left_ev_angstrom": 0.058, "structure_from_learned_potential": {"lattice_angstrom": [[9.228, 5.328, 0.0], [-9.228, 5.328, 0.0], [0.0, 0.0, 46.101]], "sites_fractional": [["Si", 0.9985, 0.5001, 0.5948], ["Si", 0.1657, 0.8305, 0.5957], ["Si", 0.9981, 0.0063, 0.5939], ["Si", 0.1624, 0.3359, 0.5941], ["Si", 0.3354, 0.6694, 0.5937], ["Si", 0.3289, 0.1659, 0.5963], ["Si", 0.4963, 0.4982, 0.5931], ["Si", 0.6657, 0.8317, 0.5952], ["Si", 0.499, 0.9994, 0.5964], ["Si", 0.6627, 0.3332, 0.5943], ["Si", 0.832, 0.6674, 0.5937], ["Si", 0.8272, 0.165, 0.5939], ["C", 0.1651, 0.6651, 0.581], ["C", 0.332, 0.9994, 0.5825], ["C", 0.165, 0.1691, 0.5807], ["C", 0.3309, 0.5003, 0.5803], ["C", 0.5019, 0.836, 0.5812], ["C", 0.4969, 0.3314, 0.5808], ["C", 0.6649, 0.6657, 0.581], ["C", 0.8296, 0.9993, 0.5806], ["C", 0.6624, 0.1664, 0.5814], ["C", 0.8321, 0.5003, 0.5809], ["C", 0.9993, 0.8365, 0.582], ["C", 0.9952, 0.333, 0.5809], ["Si", 0.1663, 0.6664, 0.54], ["Si", 0.3333, 1.0, 0.5407], ["Si", 0.1667, 0.1671, 0.5399], ["Si", 0.3327, 0.4997, 0.5396], ["Si", 0.5006, 0.8344, 0.5401], ["Si", 0.4992, 0.3325, 0.5399], ["Si", 0.6663, 0.6666, 0.5398], ["Si", 0.8325, 0.9997, 0.5397], ["Si", 0.6655, 0.1663, 0.54], ["Si", 0.8332, 0.4999, 0.5398], ["Si", 0.0002, 0.8343, 0.5402], ["Si", 0.9993, 0.3334, 0.5398], ["C", 0.1667, 0.5, 0.5263], ["C", 0.3333, 0.8333, 0.5263], ["C", 0.1667, 1.0, 0.5263], ["C", 0.3333, 0.3333, 0.5263], ["C", 0.5, 0.6667, 0.5263], ["C", 0.5, 0.1667, 0.5263], ["C", 0.6667, 0.5, 0.5263], ["C", 0.8333, 0.8333, 0.5263], ["C", 0.6667, 1.0, 0.5263], ["C", 0.8333, 0.3333, 0.5263], ["C", 0.0, 0.6667, 0.5263], ["C", 0.0, 0.1667, 0.5263], ["Si", 0.1667, 0.5, 0.4852], ["Si", 0.3333, 0.8333, 0.4852], ["Si", 0.1667, 1.0, 0.4852], ["Si", 0.3333, 0.3333, 0.4852], ["Si", 0.5, 0.6667, 0.4852], ["Si", 0.5, 0.1667, 0.4852], ["Si", 0.6667, 0.5, 0.4852], ["Si", 0.8333, 0.8333, 0.4852], ["Si", 0.6667, 1.0, 0.4852], ["Si", 0.8333, 0.3333, 0.4852], ["Si", 0.0, 0.6667, 0.4852], ["Si", 0.0, 0.1667, 0.4852], ["C", 0.1667, 0.6667, 0.4715], ["C", 0.3333, 0.0, 0.4715], ["C", 0.1667, 0.1667, 0.4715], ["C", 0.3333, 0.5, 0.4715], ["C", 0.5, 0.8333, 0.4715], ["C", 0.5, 0.3333, 0.4715], ["C", 0.6667, 0.6667, 0.4715], ["C", 0.8333, 0.0, 0.4715], ["C", 0.6667, 0.1667, 0.4715], ["C", 0.8333, 0.5, 0.4715], ["C", 0.0, 0.8333, 0.4715], ["C", 0.0, 0.3333, 0.4715], ["Si", 0.1667, 0.6667, 0.4306], ["Si", 0.3333, 0.0, 0.4306], ["Si", 0.1667, 0.1667, 0.4306], ["Si", 0.3333, 0.5, 0.4306], ["Si", 0.5, 0.8333, 0.4306], ["Si", 0.5, 0.3333, 0.4306], ["Si", 0.6667, 0.6667, 0.4306], ["Si", 0.8333, 0.0, 0.4306], ["Si", 0.6667, 0.1667, 0.4306], ["Si", 0.8333, 0.5, 0.4306], ["Si", 0.0, 0.8333, 0.4306], ["Si", 0.0, 0.3333, 0.4306], ["C", 1.0, 0.5, 0.4171], ["C", 0.1667, 0.8333, 0.4171], ["C", 0.0, 0.0, 0.4171], ["C", 0.1667, 0.3333, 0.4171], ["C", 0.3333, 0.6667, 0.4171], ["C", 0.3333, 0.1667, 0.4171], ["C", 0.5, 0.5, 0.4171], ["C", 0.6667, 0.8333, 0.4171], ["C", 0.5, 1.0, 0.4171], ["C", 0.6667, 0.3333, 0.4171], ["C", 0.8333, 0.6667, 0.4171], ["C", 0.8333, 0.1667, 0.4171], ["Si", 1.0, 0.5, 0.376], ["Si", 0.1667, 0.8333, 0.376], ["Si", 0.0, 0.0, 0.376], ["Si", 0.1667, 0.3333, 0.376], ["Si", 0.3333, 0.6667, 0.376], ["Si", 0.3333, 0.1667, 0.376], ["Si", 0.5, 0.5, 0.376], ["Si", 0.6667, 0.8333, 0.376], ["Si", 0.5, 1.0, 0.376], ["Si", 0.6667, 0.3333, 0.376], ["Si", 0.8333, 0.6667, 0.376], ["Si", 0.8333, 0.1667, 0.376], ["C", 0.1667, 0.6667, 0.3623], ["C", 0.3333, 0.0, 0.3623], ["C", 0.1667, 0.1667, 0.3623], ["C", 0.3333, 0.5, 0.3623], ["C", 0.5, 0.8333, 0.3623], ["C", 0.5, 0.3333, 0.3623], ["C", 0.6667, 0.6667, 0.3623], ["C", 0.8333, 0.0, 0.3623], ["C", 0.6667, 0.1667, 0.3623], ["C", 0.8333, 0.5, 0.3623], ["C", 0.0, 0.8333, 0.3623], ["C", 0.0, 0.3333, 0.3623], ["H", 0.1667, 0.6667, 0.3391], ["H", 0.3333, 0.0, 0.3391], ["H", 0.1667, 0.1667, 0.3391], ["H", 0.3333, 0.5, 0.3391], ["H", 0.5, 0.8333, 0.3391], ["H", 0.5, 0.3333, 0.3391], ["H", 0.6667, 0.6667, 0.3391], ["H", 0.8333, 0.0, 0.3391], ["H", 0.6667, 0.1667, 0.3391], ["H", 0.8333, 0.5, 0.3391], ["H", 0.0, 0.8333, 0.3391], ["H", 0.0, 0.3333, 0.3391], ["Si", 0.0017, 0.5022, 0.0019], ["Si", 0.1695, 0.8346, 0.0009], ["Si", 0.0024, 0.0028, 0.0028], ["Si", 0.1703, 0.3383, 0.0006], ["Si", 0.3352, 0.6692, 0.9992], ["Si", 0.3329, 0.1663, 0.0008], ["Si", 0.4983, 0.4976, 0.0008], ["Si", 0.6711, 0.8327, 0.9992], ["Si", 0.5026, 0.006, 0.9989], ["Si", 0.6669, 0.3332, 0.9988], ["Si", 0.8366, 0.6683, 0.0006], ["Si", 0.8376, 0.1733, 0.0002], ["C", 0.1698, 0.6693, 0.0142], ["C", 0.3346, 0.0006, 0.0137], ["C", 0.1682, 0.1695, 0.0147], ["C", 0.3359, 0.5041, 0.0137], ["C", 0.5044, 0.8367, 0.0117], ["C", 0.5002, 0.3326, 0.0136], ["C", 0.6676, 0.6663, 0.0137], ["C", 0.8335, 0.0018, 0.0131], ["C", 0.6694, 0.169, 0.0134], ["C", 0.8328, 0.5004, 0.0135], ["C", 0.0029, 0.8352, 0.0141], ["C", 0.0028, 0.3359, 0.0147], ["Si", 0.1675, 0.6672, 0.055], ["Si", 0.3336, 0.0001, 0.0547], ["Si", 0.1671, 0.1674, 0.0552], ["Si", 0.3337, 0.5009, 0.0547], ["Si", 0.501, 0.834, 0.0539], ["Si", 0.5002, 0.3332, 0.0546], ["Si", 0.6665, 0.6665, 0.0547], ["Si", 0.8326, 0.0002, 0.0547], ["Si", 0.6671, 0.1672, 0.0544], ["Si", 0.8326, 0.4996, 0.0546], ["Si", 0.0007, 0.8334, 0.0551], ["Si", 0.0003, 0.3336, 0.0551], ["C", 0.1667, 0.5, 0.0682], ["C", 0.3333, 0.8333, 0.0682], ["C", 0.1667, 1.0, 0.0682], ["C", 0.3333, 0.3333, 0.0682], ["C", 0.5, 0.6667, 0.0682], ["C", 0.5, 0.1667, 0.0682], ["C", 0.6667, 0.5, 0.0682], ["C", 0.8333, 0.8333, 0.0682], ["C", 0.6667, 1.0, 0.0682], ["C", 0.8333, 0.3333, 0.0682], ["C", 0.0, 0.6667, 0.0682], ["C", 0.0, 0.1667, 0.0682], ["Si", 0.1667, 0.5, 0.1092], ["Si", 0.3333, 0.8333, 0.1092], ["Si", 0.1667, 1.0, 0.1092], ["Si", 0.3333, 0.3333, 0.1092], ["Si", 0.5, 0.6667, 0.1092], ["Si", 0.5, 0.1667, 0.1092], ["Si", 0.6667, 0.5, 0.1092], ["Si", 0.8333, 0.8333, 0.1092], ["Si", 0.6667, 1.0, 0.1092], ["Si", 0.8333, 0.3333, 0.1092], ["Si", 0.0, 0.6667, 0.1092], ["Si", 0.0, 0.1667, 0.1092], ["C", 0.1667, 0.6667, 0.1229], ["C", 0.3333, 0.0, 0.1229], ["C", 0.1667, 0.1667, 0.1229], ["C", 0.3333, 0.5, 0.1229], ["C", 0.5, 0.8333, 0.1229], ["C", 0.5, 0.3333, 0.1229], ["C", 0.6667, 0.6667, 0.1229], ["C", 0.8333, 0.0, 0.1229], ["C", 0.6667, 0.1667, 0.1229], ["C", 0.8333, 0.5, 0.1229], ["C", 0.0, 0.8333, 0.1229], ["C", 0.0, 0.3333, 0.1229], ["Si", 0.1667, 0.6667, 0.1639], ["Si", 0.3333, 0.0, 0.1639], ["Si", 0.1667, 0.1667, 0.1639], ["Si", 0.3333, 0.5, 0.1639], ["Si", 0.5, 0.8333, 0.1639], ["Si", 0.5, 0.3333, 0.1639], ["Si", 0.6667, 0.6667, 0.1639], ["Si", 0.8333, 0.0, 0.1639], ["Si", 0.6667, 0.1667, 0.1639], ["Si", 0.8333, 0.5, 0.1639], ["Si", 0.0, 0.8333, 0.1639], ["Si", 0.0, 0.3333, 0.1639], ["C", 1.0, 0.5, 0.1774], ["C", 0.1667, 0.8333, 0.1774], ["C", 0.0, 0.0, 0.1774], ["C", 0.1667, 0.3333, 0.1774], ["C", 0.3333, 0.6667, 0.1774], ["C", 0.3333, 0.1667, 0.1774], ["C", 0.5, 0.5, 0.1774], ["C", 0.6667, 0.8333, 0.1774], ["C", 0.5, 1.0, 0.1774], ["C", 0.6667, 0.3333, 0.1774], ["C", 0.8333, 0.6667, 0.1774], ["C", 0.8333, 0.1667, 0.1774], ["Si", 1.0, 0.5, 0.2185], ["Si", 0.1667, 0.8333, 0.2185], ["Si", 0.0, 0.0, 0.2185], ["Si", 0.1667, 0.3333, 0.2185], ["Si", 0.3333, 0.6667, 0.2185], ["Si", 0.3333, 0.1667, 0.2185], ["Si", 0.5, 0.5, 0.2185], ["Si", 0.6667, 0.8333, 0.2185], ["Si", 0.5, 1.0, 0.2185], ["Si", 0.6667, 0.3333, 0.2185], ["Si", 0.8333, 0.6667, 0.2185], ["Si", 0.8333, 0.1667, 0.2185], ["C", 0.1667, 0.6667, 0.2321], ["C", 0.3333, 0.0, 0.2321], ["C", 0.1667, 0.1667, 0.2321], ["C", 0.3333, 0.5, 0.2321], ["C", 0.5, 0.8333, 0.2321], ["C", 0.5, 0.3333, 0.2321], ["C", 0.6667, 0.6667, 0.2321], ["C", 0.8333, 0.0, 0.2321], ["C", 0.6667, 0.1667, 0.2321], ["C", 0.8333, 0.5, 0.2321], ["C", 0.0, 0.8333, 0.2321], ["C", 0.0, 0.3333, 0.2321], ["H", 0.1667, 0.6667, 0.2554], ["H", 0.3333, 0.0, 0.2554], ["H", 0.1667, 0.1667, 0.2554], ["H", 0.3333, 0.5, 0.2554], ["H", 0.5, 0.8333, 0.2554], ["H", 0.5, 0.3333, 0.2554], ["H", 0.6667, 0.6667, 0.2554], ["H", 0.8333, 0.0, 0.2554], ["H", 0.6667, 0.1667, 0.2554], ["H", 0.8333, 0.5, 0.2554], ["H", 0.0, 0.8333, 0.2554], ["H", 0.0, 0.3333, 0.2554], ["O", 0.8283, 0.1575, 0.6296], ["N", 0.0462, 0.0512, 0.7719], ["O", 0.3404, 0.404, 0.6795], ["O", 0.3451, 0.6767, 0.6287], ["O", 0.4753, 0.9496, 0.7096], ["N", 0.9774, 0.3156, 0.9114], ["Pr", 0.6487, 0.9572, 0.6674], ["Al", 0.164, 0.1714, 0.9519], ["O", 0.9238, 0.6267, 0.7439], ["Pr", 0.6333, 0.6314, 0.6686], ["O", 0.2989, 0.3867, 0.7441], ["N", 0.841, 0.6807, 0.9633], ["Al", 0.8211, 0.1563, 0.9267], ["O", 0.1969, 0.89, 0.7973], ["N", 0.1698, 0.3356, 0.9635], ["N", 0.1765, 0.6183, 0.7665], ["O", 0.7671, 0.0691, 0.7341], ["Al", 0.2663, 0.757, 0.9405], ["O", 0.657, 0.1272, 0.9144], ["Pr", 0.3189, 0.8671, 0.8386], ["Pr", 0.8552, 0.7221, 0.866], ["O", 0.2455, 0.9747, 0.6847], ["O", 0.4815, 0.4888, 0.6288], ["Al", 0.0347, 0.3741, 0.9482], ["Pr", 0.5724, 0.8344, 0.8983], ["Al", 0.0528, 0.9444, 0.8035], ["O", 0.4612, 0.8881, 0.7668], ["Pr", 0.4353, 0.6784, 0.7365], ["O", 0.6708, 0.8241, 0.6309], ["O", 0.3724, 0.8704, 0.913], ["Al", 0.6927, 0.2602, 0.7889], ["O", 0.0089, 0.0118, 0.9663], ["O", 0.5228, 0.6186, 0.8372], ["O", 0.2362, 0.9127, 0.742], ["O", 0.3717, 0.5873, 0.8914], ["O", 0.8809, 0.3157, 0.7892], ["N", 0.326, 0.1779, 0.6333], ["O", 0.6368, 0.7414, 0.7664], ["O", 0.4738, 0.2259, 0.9128], ["Pr", 0.5667, 0.5375, 0.7966], ["Pr", 0.9512, 0.5747, 0.8011], ["Al", 0.5827, 0.0308, 0.7412], ["O", 0.5125, 0.0049, 0.6324], ["O", 0.0064, 0.5022, 0.9667], ["O", 0.6559, 0.321, 0.9638], ["Pr", 0.0, 0.1412, 0.8754], ["O", 0.3745, 0.2867, 0.8038], ["Al", 0.3512, 0.5394, 0.8538], ["O", 0.7093, 0.2223, 0.693], ["O", 0.6926, 0.8188, 0.9627], ["O", 0.5041, 0.5017, 0.9648], ["O", 0.8329, 0.0005, 0.9188], ["O", 0.9866, 0.4984, 0.6315], ["Al", 0.3204, 0.3373, 0.6436], ["Pr", 0.657, 0.2377, 0.8641], ["O", 0.4408, 0.2511, 0.7157], ["Pr", 0.4002, 0.4063, 0.9126], ["Al", 0.0607, 0.5849, 0.7342], ["O", 0.8429, 0.1841, 0.8517], ["Al", 0.8288, 0.4958, 0.6446], ["O", 0.8233, 0.8402, 0.6927], ["Pr", 0.4746, 0.1541, 0.6665], ["O", 0.9469, 0.1693, 0.6822], ["O", 0.1566, 0.8154, 0.6306], ["O", 0.9792, 0.8393, 0.9181], ["O", 0.7938, 0.9051, 0.8616], ["Al", 0.4011, 0.3895, 0.7135], ["O", 0.5401, 0.9278, 0.8568], ["Pr", 0.8552, 0.8475, 0.7416], ["O", 0.4794, 0.7161, 0.6873], ["Pr", 0.0331, 0.8754, 0.6614], ["O", 0.7068, 0.434, 0.7866], ["N", 0.156, 0.3377, 0.6321], ["O", 0.1825, 0.6855, 0.7052], ["Pr", 0.7131, 0.4151, 0.7246], ["O", 0.0982, 0.6577, 0.9213], ["Al", 0.285, 0.8775, 0.7085], ["O", 0.8985, 0.7703, 0.811], ["O", 0.8314, 0.6561, 0.6299], ["O", 0.974, 0.3887, 0.7256], ["O", 0.6487, 0.6441, 0.9129], ["O", 0.1165, 0.7952, 0.8656], ["Pr", 0.0624, 0.302, 0.7669], ["O", 0.5969, 0.1875, 0.7563], ["Al", 0.9889, 0.1813, 0.6454], ["Pr", 0.0503, 0.5252, 0.8779], ["O", 0.6069, 0.1368, 0.8166], ["O", 0.109, 0.0642, 0.8343], ["O", 0.3324, 0.6764, 0.9638], ["O", 0.1643, 0.8223, 0.9642], ["O", 0.8022, 0.5323, 0.68], ["Al", 0.6634, 0.6378, 0.95], ["O", 0.4961, 0.0213, 0.964], ["O", 0.5745, 0.5441, 0.7197], ["O", 0.1771, 0.1666, 0.9145], ["O", 0.857, 0.1958, 0.9646], ["N", 0.839, 0.4961, 0.8545], ["Al", 0.8577, 0.218, 0.7076], ["O", 0.3712, 0.1155, 0.8562], ["O", 0.9928, 0.0254, 0.6303], ["O", 0.3136, 0.1612, 0.9655], ["O", 0.2849, 0.3447, 0.8589], ["Al", 0.9977, 0.7131, 0.942], ["Pr", 0.2496, 0.9956, 0.9003], ["Al", 0.5582, 0.1739, 0.9396], ["O", 0.232, 0.5986, 0.8411], ["Al", 0.2941, 0.2072, 0.8371], ["O", 0.6724, 0.345, 0.6304], ["Pr", 0.2137, 0.5578, 0.6639], ["Al", 0.8763, 0.8927, 0.9408], ["Pr", 0.3091, 0.1464, 0.7601], ["Pr", 0.7143, 0.9804, 0.8232], ["Al", 0.2664, 0.8172, 0.7695]]}, "structure_after_r2scan": {"lattice_angstrom": [[9.228, 5.328, 0.0], [-9.228, 5.328, 0.0], [0.0, 0.0, 46.101]], "sites_fractional": [["Si", 0.9972, 0.4986, 0.5952], ["Si", 0.1646, 0.8289, 0.5956], ["Si", 0.9973, 0.0049, 0.5935], ["Si", 0.162, 0.3352, 0.5938], ["Si", 0.3341, 0.6683, 0.5939], ["Si", 0.3283, 0.1644, 0.5958], ["Si", 0.4962, 0.4973, 0.593], ["Si", 0.6645, 0.8292, 0.5955], ["Si", 0.4982, 0.9977, 0.5963], ["Si", 0.6612, 0.3309, 0.5939], ["Si", 0.8305, 0.6652, 0.5941], ["Si", 0.8261, 0.163, 0.5938], ["C", 0.1639, 0.6634, 0.5811], ["C", 0.3314, 0.9976, 0.5823], ["C", 0.1642, 0.168, 0.5803], ["C", 0.3309, 0.4999, 0.5802], ["C", 0.5011, 0.8344, 0.5813], ["C", 0.4965, 0.3307, 0.5804], ["C", 0.6645, 0.6644, 0.581], ["C", 0.8283, 0.9974, 0.5805], ["C", 0.6618, 0.1648, 0.5812], ["C", 0.8314, 0.499, 0.581], ["C", 0.9978, 0.8347, 0.582], ["C", 0.9943, 0.3319, 0.581], ["Si", 0.166, 0.6658, 0.5401], ["Si", 0.3333, 0.9996, 0.5408], ["Si", 0.1665, 0.1669, 0.5398], ["Si", 0.3326, 0.4997, 0.5397], ["Si", 0.5005, 0.8341, 0.5402], ["Si", 0.4992, 0.3324, 0.5398], ["Si", 0.6663, 0.6664, 0.5399], ["Si", 0.8321, 0.9992, 0.5398], ["Si", 0.6653, 0.1659, 0.5401], ["Si", 0.8332, 0.4997, 0.5399], ["Si", 0.9998, 0.8339, 0.5403], ["Si", 0.9991, 0.3333, 0.5399], ["C", 0.1667, 0.5, 0.5263], ["C", 0.3333, 0.8333, 0.5263], ["C", 0.1667, 1.0, 0.5263], ["C", 0.3333, 0.3333, 0.5263], ["C", 0.5, 0.6667, 0.5263], ["C", 0.5, 0.1667, 0.5263], ["C", 0.6667, 0.5, 0.5263], ["C", 0.8333, 0.8333, 0.5263], ["C", 0.6667, 1.0, 0.5263], ["C", 0.8333, 0.3333, 0.5263], ["C", 0.0, 0.6667, 0.5263], ["C", 0.0, 0.1667, 0.5263], ["Si", 0.1667, 0.5, 0.4852], ["Si", 0.3333, 0.8333, 0.4852], ["Si", 0.1667, 1.0, 0.4852], ["Si", 0.3333, 0.3333, 0.4852], ["Si", 0.5, 0.6667, 0.4852], ["Si", 0.5, 0.1667, 0.4852], ["Si", 0.6667, 0.5, 0.4852], ["Si", 0.8333, 0.8333, 0.4852], ["Si", 0.6667, 1.0, 0.4852], ["Si", 0.8333, 0.3333, 0.4852], ["Si", 0.0, 0.6667, 0.4852], ["Si", 0.0, 0.1667, 0.4852], ["C", 0.1667, 0.6667, 0.4715], ["C", 0.3333, 0.0, 0.4715], ["C", 0.1667, 0.1667, 0.4715], ["C", 0.3333, 0.5, 0.4715], ["C", 0.5, 0.8333, 0.4715], ["C", 0.5, 0.3333, 0.4715], ["C", 0.6667, 0.6667, 0.4715], ["C", 0.8333, 0.0, 0.4715], ["C", 0.6667, 0.1667, 0.4715], ["C", 0.8333, 0.5, 0.4715], ["C", 0.0, 0.8333, 0.4715], ["C", 0.0, 0.3333, 0.4715], ["Si", 0.1667, 0.6667, 0.4306], ["Si", 0.3333, 0.0, 0.4306], ["Si", 0.1667, 0.1667, 0.4306], ["Si", 0.3333, 0.5, 0.4306], ["Si", 0.5, 0.8333, 0.4306], ["Si", 0.5, 0.3333, 0.4306], ["Si", 0.6667, 0.6667, 0.4306], ["Si", 0.8333, 0.0, 0.4306], ["Si", 0.6667, 0.1667, 0.4306], ["Si", 0.8333, 0.5, 0.4306], ["Si", 0.0, 0.8333, 0.4306], ["Si", 0.0, 0.3333, 0.4306], ["C", 1.0, 0.5, 0.4171], ["C", 0.1667, 0.8333, 0.4171], ["C", 0.0, 0.0, 0.4171], ["C", 0.1667, 0.3333, 0.4171], ["C", 0.3333, 0.6667, 0.4171], ["C", 0.3333, 0.1667, 0.4171], ["C", 0.5, 0.5, 0.4171], ["C", 0.6667, 0.8333, 0.4171], ["C", 0.5, 1.0, 0.4171], ["C", 0.6667, 0.3333, 0.4171], ["C", 0.8333, 0.6667, 0.4171], ["C", 0.8333, 0.1667, 0.4171], ["Si", 1.0, 0.5, 0.376], ["Si", 0.1667, 0.8333, 0.376], ["Si", 0.0, 0.0, 0.376], ["Si", 0.1667, 0.3333, 0.376], ["Si", 0.3333, 0.6667, 0.376], ["Si", 0.3333, 0.1667, 0.376], ["Si", 0.5, 0.5, 0.376], ["Si", 0.6667, 0.8333, 0.376], ["Si", 0.5, 1.0, 0.376], ["Si", 0.6667, 0.3333, 0.376], ["Si", 0.8333, 0.6667, 0.376], ["Si", 0.8333, 0.1667, 0.376], ["C", 0.1667, 0.6667, 0.3623], ["C", 0.3333, 0.0, 0.3623], ["C", 0.1667, 0.1667, 0.3623], ["C", 0.3333, 0.5, 0.3623], ["C", 0.5, 0.8333, 0.3623], ["C", 0.5, 0.3333, 0.3623], ["C", 0.6667, 0.6667, 0.3623], ["C", 0.8333, 0.0, 0.3623], ["C", 0.6667, 0.1667, 0.3623], ["C", 0.8333, 0.5, 0.3623], ["C", 0.0, 0.8333, 0.3623], ["C", 0.0, 0.3333, 0.3623], ["H", 0.1667, 0.6667, 0.3391], ["H", 0.3333, 0.0, 0.3391], ["H", 0.1667, 0.1667, 0.3391], ["H", 0.3333, 0.5, 0.3391], ["H", 0.5, 0.8333, 0.3391], ["H", 0.5, 0.3333, 0.3391], ["H", 0.6667, 0.6667, 0.3391], ["H", 0.8333, 0.0, 0.3391], ["H", 0.6667, 0.1667, 0.3391], ["H", 0.8333, 0.5, 0.3391], ["H", 0.0, 0.8333, 0.3391], ["H", 0.0, 0.3333, 0.3391], ["Si", 0.002, 0.5008, 0.0013], ["Si", 0.1711, 0.8335, 0.0005], ["Si", 0.0023, 0.001, 0.0024], ["Si", 0.172, 0.337, 0.0], ["Si", 0.3359, 0.668, 0.9991], ["Si", 0.3337, 0.1652, 0.0004], ["Si", 0.4989, 0.4964, 0.0006], ["Si", 0.6709, 0.8317, 0.9989], ["Si", 0.5036, 0.0058, 0.9985], ["Si", 0.6681, 0.3326, 0.9985], ["Si", 0.838, 0.6683, 0.0], ["Si", 0.8381, 0.1716, 0.9997], ["C", 0.1699, 0.6678, 0.014], ["C", 0.3355, 0.9999, 0.0135], ["C", 0.1685, 0.1678, 0.0144], ["C", 0.3368, 0.503, 0.0136], ["C", 0.5047, 0.8362, 0.0115], ["C", 0.5011, 0.3317, 0.0133], ["C", 0.6682, 0.6655, 0.0134], ["C", 0.834, 0.0007, 0.0128], ["C", 0.6706, 0.1684, 0.0132], ["C", 0.834, 0.5002, 0.0132], ["C", 0.0042, 0.8346, 0.0138], ["C", 0.0036, 0.3347, 0.0142], ["Si", 0.1675, 0.6669, 0.0547], ["Si", 0.3337, 0.9998, 0.0545], ["Si", 0.167, 0.1671, 0.055], ["Si", 0.3337, 0.5006, 0.0545], ["Si", 0.5011, 0.834, 0.0537], ["Si", 0.5002, 0.3328, 0.0544], ["Si", 0.6666, 0.6662, 0.0545], ["Si", 0.8326, 0.0001, 0.0545], ["Si", 0.6674, 0.167, 0.0542], ["Si", 0.8328, 0.4996, 0.0544], ["Si", 0.001, 0.8332, 0.0549], ["Si", 0.0005, 0.3334, 0.0548], ["C", 0.1667, 0.5, 0.0682], ["C", 0.3333, 0.8333, 0.0682], ["C", 0.1667, 1.0, 0.0682], ["C", 0.3333, 0.3333, 0.0682], ["C", 0.5, 0.6667, 0.0682], ["C", 0.5, 0.1667, 0.0682], ["C", 0.6667, 0.5, 0.0682], ["C", 0.8333, 0.8333, 0.0682], ["C", 0.6667, 1.0, 0.0682], ["C", 0.8333, 0.3333, 0.0682], ["C", 0.0, 0.6667, 0.0682], ["C", 0.0, 0.1667, 0.0682], ["Si", 0.1667, 0.5, 0.1092], ["Si", 0.3333, 0.8333, 0.1092], ["Si", 0.1667, 1.0, 0.1092], ["Si", 0.3333, 0.3333, 0.1092], ["Si", 0.5, 0.6667, 0.1092], ["Si", 0.5, 0.1667, 0.1092], ["Si", 0.6667, 0.5, 0.1092], ["Si", 0.8333, 0.8333, 0.1092], ["Si", 0.6667, 1.0, 0.1092], ["Si", 0.8333, 0.3333, 0.1092], ["Si", 0.0, 0.6667, 0.1092], ["Si", 0.0, 0.1667, 0.1092], ["C", 0.1667, 0.6667, 0.1229], ["C", 0.3333, 0.0, 0.1229], ["C", 0.1667, 0.1667, 0.1229], ["C", 0.3333, 0.5, 0.1229], ["C", 0.5, 0.8333, 0.1229], ["C", 0.5, 0.3333, 0.1229], ["C", 0.6667, 0.6667, 0.1229], ["C", 0.8333, 0.0, 0.1229], ["C", 0.6667, 0.1667, 0.1229], ["C", 0.8333, 0.5, 0.1229], ["C", 0.0, 0.8333, 0.1229], ["C", 0.0, 0.3333, 0.1229], ["Si", 0.1667, 0.6667, 0.1639], ["Si", 0.3333, 0.0, 0.1639], ["Si", 0.1667, 0.1667, 0.1639], ["Si", 0.3333, 0.5, 0.1639], ["Si", 0.5, 0.8333, 0.1639], ["Si", 0.5, 0.3333, 0.1639], ["Si", 0.6667, 0.6667, 0.1639], ["Si", 0.8333, 0.0, 0.1639], ["Si", 0.6667, 0.1667, 0.1639], ["Si", 0.8333, 0.5, 0.1639], ["Si", 0.0, 0.8333, 0.1639], ["Si", 0.0, 0.3333, 0.1639], ["C", 1.0, 0.5, 0.1774], ["C", 0.1667, 0.8333, 0.1774], ["C", 0.0, 0.0, 0.1774], ["C", 0.1667, 0.3333, 0.1774], ["C", 0.3333, 0.6667, 0.1774], ["C", 0.3333, 0.1667, 0.1774], ["C", 0.5, 0.5, 0.1774], ["C", 0.6667, 0.8333, 0.1774], ["C", 0.5, 1.0, 0.1774], ["C", 0.6667, 0.3333, 0.1774], ["C", 0.8333, 0.6667, 0.1774], ["C", 0.8333, 0.1667, 0.1774], ["Si", 1.0, 0.5, 0.2185], ["Si", 0.1667, 0.8333, 0.2185], ["Si", 0.0, 0.0, 0.2185], ["Si", 0.1667, 0.3333, 0.2185], ["Si", 0.3333, 0.6667, 0.2185], ["Si", 0.3333, 0.1667, 0.2185], ["Si", 0.5, 0.5, 0.2185], ["Si", 0.6667, 0.8333, 0.2185], ["Si", 0.5, 1.0, 0.2185], ["Si", 0.6667, 0.3333, 0.2185], ["Si", 0.8333, 0.6667, 0.2185], ["Si", 0.8333, 0.1667, 0.2185], ["C", 0.1667, 0.6667, 0.2321], ["C", 0.3333, 0.0, 0.2321], ["C", 0.1667, 0.1667, 0.2321], ["C", 0.3333, 0.5, 0.2321], ["C", 0.5, 0.8333, 0.2321], ["C", 0.5, 0.3333, 0.2321], ["C", 0.6667, 0.6667, 0.2321], ["C", 0.8333, 0.0, 0.2321], ["C", 0.6667, 0.1667, 0.2321], ["C", 0.8333, 0.5, 0.2321], ["C", 0.0, 0.8333, 0.2321], ["C", 0.0, 0.3333, 0.2321], ["H", 0.1667, 0.6667, 0.2554], ["H", 0.3333, 0.0, 0.2554], ["H", 0.1667, 0.1667, 0.2554], ["H", 0.3333, 0.5, 0.2554], ["H", 0.5, 0.8333, 0.2554], ["H", 0.5, 0.3333, 0.2554], ["H", 0.6667, 0.6667, 0.2554], ["H", 0.8333, 0.0, 0.2554], ["H", 0.6667, 0.1667, 0.2554], ["H", 0.8333, 0.5, 0.2554], ["H", 0.0, 0.8333, 0.2554], ["H", 0.0, 0.3333, 0.2554], ["O", 0.8273, 0.1544, 0.6295], ["N", 0.0393, 0.0232, 0.7701], ["O", 0.3433, 0.3993, 0.6789], ["O", 0.3446, 0.677, 0.6289], ["O", 0.4737, 0.9564, 0.7053], ["N", 0.9865, 0.3108, 0.9111], ["Pr", 0.6441, 0.9515, 0.6672], ["Al", 0.1622, 0.1647, 0.9517], ["O", 0.9196, 0.6202, 0.7418], ["Pr", 0.6287, 0.6244, 0.6695], ["O", 0.2782, 0.3567, 0.7421], ["N", 0.8443, 0.6837, 0.9624], ["Al", 0.8268, 0.1503, 0.9257], ["O", 0.2137, 0.8912, 0.7967], ["N", 0.1732, 0.3327, 0.9628], ["N", 0.1731, 0.6126, 0.7656], ["O", 0.7673, 0.0755, 0.7314], ["Al", 0.2708, 0.7528, 0.94], ["O", 0.6646, 0.1287, 0.9139], ["Pr", 0.3302, 0.8683, 0.8382], ["Pr", 0.8783, 0.7251, 0.8661], ["O", 0.2347, 0.9668, 0.6842], ["O", 0.4818, 0.4872, 0.6287], ["Al", 0.0358, 0.3699, 0.9482], ["Pr", 0.5762, 0.822, 0.8968], ["Al", 0.0575, 0.9288, 0.803], ["O", 0.464, 0.8715, 0.7626], ["Pr", 0.4323, 0.6498, 0.7402], ["O", 0.6689, 0.8185, 0.6312], ["O", 0.3812, 0.8659, 0.9128], ["Al", 0.6873, 0.2382, 0.7883], ["O", 0.0076, 0.0071, 0.9657], ["O", 0.5264, 0.6058, 0.8416], ["O", 0.2441, 0.9096, 0.7414], ["O", 0.3626, 0.5765, 0.8923], ["O", 0.8643, 0.258, 0.7895], ["N", 0.3237, 0.175, 0.6324], ["O", 0.6369, 0.7097, 0.7691], ["O", 0.482, 0.2269, 0.9123], ["Pr", 0.6033, 0.5366, 0.8032], ["Pr", 0.9617, 0.551, 0.8024], ["Al", 0.5772, 0.0208, 0.7381], ["O", 0.5112, 0.0021, 0.6324], ["O", 0.0055, 0.4992, 0.9659], ["O", 0.6612, 0.3235, 0.9634], ["Pr", 0.0094, 0.1335, 0.8751], ["O", 0.3953, 0.287, 0.8043], ["Al", 0.3497, 0.5282, 0.8548], ["O", 0.7029, 0.2173, 0.6895], ["O", 0.6915, 0.816, 0.9625], ["O", 0.5047, 0.4991, 0.9645], ["O", 0.8339, 0.9916, 0.9178], ["O", 0.9829, 0.4949, 0.632], ["Al", 0.3209, 0.3345, 0.643], ["Pr", 0.6589, 0.2332, 0.865], ["O", 0.4366, 0.2367, 0.7151], ["Pr", 0.3956, 0.4004, 0.9153], ["Al", 0.058, 0.5778, 0.7333], ["O", 0.8544, 0.1917, 0.8535], ["Al", 0.8214, 0.4875, 0.6449], ["O", 0.8241, 0.8265, 0.6929], ["Pr", 0.4656, 0.1445, 0.6661], ["O", 0.9489, 0.1687, 0.6816], ["O", 0.1538, 0.813, 0.6302], ["O", 0.9859, 0.836, 0.9172], ["O", 0.8153, 0.9049, 0.8593], ["Al", 0.393, 0.372, 0.713], ["O", 0.5488, 0.9177, 0.8557], ["Pr", 0.8552, 0.8057, 0.7419], ["O", 0.4765, 0.7082, 0.6903], ["Pr", 0.0259, 0.8725, 0.66], ["O", 0.7267, 0.4196, 0.7847], ["N", 0.157, 0.3374, 0.6318], ["O", 0.1748, 0.6783, 0.7037], ["Pr", 0.7052, 0.3998, 0.7245], ["O", 0.1026, 0.655, 0.9206], ["Al", 0.281, 0.8709, 0.707], ["O", 0.9115, 0.7487, 0.8108], ["O", 0.8278, 0.6512, 0.6305], ["O", 0.9615, 0.3852, 0.7232], ["O", 0.6499, 0.6427, 0.913], ["O", 0.1276, 0.7967, 0.8658], ["Pr", 0.0237, 0.238, 0.7595], ["O", 0.5845, 0.1699, 0.756], ["Al", 0.9891, 0.1807, 0.6448], ["Pr", 0.0558, 0.5159, 0.8784], ["O", 0.5977, 0.1259, 0.8174], ["O", 0.1171, 0.0582, 0.8323], ["O", 0.3332, 0.6715, 0.9637], ["O", 0.1678, 0.8195, 0.9637], ["O", 0.7789, 0.5141, 0.6798], ["Al", 0.6634, 0.6362, 0.9501], ["O", 0.4993, 0.0233, 0.9636], ["O", 0.5658, 0.5256, 0.7202], ["O", 0.179, 0.1583, 0.9144], ["O", 0.8595, 0.1929, 0.9639], ["N", 0.8416, 0.4876, 0.8535], ["Al", 0.852, 0.2196, 0.7042], ["O", 0.3749, 0.1085, 0.8566], ["O", 0.9924, 0.025, 0.6298], ["O", 0.3144, 0.1597, 0.965], ["O", 0.2791, 0.3318, 0.8588], ["Al", 0.0017, 0.7089, 0.9418], ["Pr", 0.2598, 0.9932, 0.9006], ["Al", 0.5671, 0.176, 0.9394], ["O", 0.2308, 0.5884, 0.841], ["Al", 0.3013, 0.2026, 0.8367], ["O", 0.6674, 0.3388, 0.6298], ["Pr", 0.2201, 0.5536, 0.6647], ["Al", 0.8779, 0.8841, 0.9402], ["Pr", 0.3141, 0.1411, 0.7606], ["Pr", 0.734, 0.9985, 0.8231], ["Al", 0.2711, 0.8107, 0.7682]]}, "definitions": "The barrier for holes is the channel's valence edge less the insulator's, and that for electrons is the insulator's conduction edge less the channel's. By our own rule, the glass's valence edge passes over one filled level for every 20 anions, which in oxides usually puts it 0.2 to 0.7 eV under the highest, and with nitrogen can put it further. Its conduction edge passes over up to as many empty levels that are spread over fewer than ten atoms.", "run_times": ["r²SCAN and HSE06 on the channel's crystal in our DFT code (8 atoms): 8 s on 16 vCPUs (Intel Xeon).", "melt, quench and vibrations of the glass with PET-MAD, 6 runs (107 atoms): 2,392 to 2,461 s each on 4 vCPUs (AMD EPYC).", "r²SCAN relaxation of the glass in our DFT code, 6 runs (107 atoms): 194 to 484 s each on 16 vCPUs (AMD EPYC, Intel Xeon).", "levels of the glass in our DFT code, once with HSE06 and twice with dielectric-dependent PBE0, 6 runs (107 atoms): 194 to 352 s each on 16 vCPUs (AMD EPYC).", "melt and quench of the insulator on the channel with PET-MAD, 10 runs (281 atoms): 1,288 to 14,490 s each on 16 vCPUs (AMD EPYC).", "r²SCAN relaxation of the stack in our DFT code, 10 runs (377 atoms): 204 to 873 s each on 16 vCPUs (AMD EPYC, Intel Xeon)."]}